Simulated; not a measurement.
{"formula": "CeRh", "space_group": "Cmcm", "property": "electron–phonon coupling and superconductivity", "method": {"name": "An attempt at harmonic phonons and their coupling to the electrons by linear response in r²SCAN, without spin–orbit coupling, and then at the isotropic Eliashberg equations, with an assumed μ* of 0.13, the conventional value (arXiv:cond-mat/9604124), which we take at the phonons' root mean square energy", "program": "dft", "known_error": "In our tests on 39 superconductors it gave 0.3 to 5.5 times the measured transition temperature, and typically 1.3 times, on 20 its λ was typically 1.5 times the value inferred from experiment, and a few metals that hardly superconduct, or don't, got transitions of up to 12 K, but no crystal in those tests has f electrons among its bands."}, "notes": ["r²SCAN treats the f electrons of Ce as ordinary band electrons, which is wrong where they are nearly localised. Their repulsion, which is left out, makes them heavier, and can break pairs or bind them without phonons, so the real heat capacity and transition may be quite different. Spin–orbit coupling is left out, which may matter with Ce.", "The remaining notes are on the crystal's structure and ground state.", "r²SCAN leaves the 4f electron of trivalent Ce at the Fermi level, which can make an insulator a metal. A partly filled 4f shell has several states in r²SCAN, and a calculation can end in one that is up to 0.1 eV per atom above the lowest."], "caution": "Some of these results are doubtful; see the notes after them.", "values": {"electron_phonon_coupling_lambda": null, "superconducting_temperature_K": null}, "structure": {"cell": {"a": 3.818, "b": 11.509, "c": 3.941}, "sites": [["Ce", "4c", 0, 0.1368, 0.25], ["Rh", "4c", 0, 0.4035, 0.25]], "relaxed_in": "r²SCAN", "starting_structure": "a calculated one from the Materials Project"}, "ground_state": {"method": "r²SCAN", "program": "dft", "energy_above_hull_meV_per_atom": 0, "magnetic_order": "ferromagnetic", "kind_of_order_is_decided_in_this_method": false}, "notes_on_the_results": {"notes": ["No value is given. The ground state has moments, which a run in PBEsol didn't keep, and this calculation is of the crystal without them.", "The run's numbers follow all the same. They may be far off.", "The DFT code relaxed the crystal again in r²SCAN, where its volume is 0.2% smaller. Linear response gave its harmonic phonons and their coupling to the electrons, on a mesh that stands for a supercell 11 Å wide. The electrons' smearing of 0.4 eV, with which the phonons were calculated, can hide a weak charge-density wave. For the sums over the Fermi surface, the phonons and their coupling were interpolated onto a much denser mesh.", "Coupling: λ = 0.22, with 1.55 states per eV per atom at r²SCAN's Fermi level. The phonons that couple have a logarithmic mean of 9.4 meV and a root mean square of 11.1 meV, so λ⟨ω²⟩ = 27 meV². That product goes inversely as the mass of the atoms that move, so it weighs light atoms most, and compares the strength of scattering only between crystals of like masses. The highest phonon is 20.5 meV.", "Phonons under 10.1 meV give half of λ. By wavevector, the 45% of the zone that couples most strongly gives half. The three lowest of the 12 branches give 40%. By the atoms that move, Ce gives 0.11 and Rh gives 0.11.", "Transition: the isotropic Eliashberg equations give none down to 0.1 K with an assumed repulsion of μ* = 0.13, or even 0.10.", "The coupling makes the electrons 1 + λ = 1.22 times as heavy, and with that their heat capacity over the temperature is γ = 8.91 mJ/(mol K²) per formula unit. The bands alone give a plasma energy of E = 3.6 eV and a Fermi speed of v = 0.26 × 10⁶ m/s, in the mean over directions. With no isotropic transition, no gap, penetration depth or coherence length is given.", "With an eighth of the points on the mesh for the Fermi surface, λ comes out 3% lower. The density of states on the mesh for the Fermi surface is 4% below the converged one, so λ is probably about as much too low. The figure that is given for the states at the Fermi level is the converged one, and not the mesh's. The phonons' own mesh wasn't refined. The phonons were calculated directly at none of the wavevectors that would double the primitive cell, so an instability there could be missed.", "The remaining notes are on the crystal's structure and ground state.", "The magnetic order is undecided, since the lowest states are too close to rank with confidence. DFT often gives a metal weak moments that the real one lacks, so this one's may not be real."]}, "run_times": {"this_property": ["r²SCAN single point (4 atoms, 120 k-points): 6 s on 4 vCPUs (Intel Xeon).", "r²SCAN relaxation (4 atoms, 480 k-points, 4 steps): 19 s on 4 vCPUs (Intel Xeon).", "r²SCAN relaxation (4 atoms, 2,304 k-points, 3 steps): 8 s on 16 vCPUs (AMD EPYC).", "r²SCAN DFPT electron–phonon coupling with its ground state, Boltzmann resistivity and Eliashberg equations (4 atoms, 405 k-points, 15-point q-mesh, 7,680-point fine k- and q-mesh): 34 min on 16 vCPUs (AMD EPYC).", "Together these used 9.1 vCPU-hours."]}}